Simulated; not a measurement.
{"formula": "C7H20ClO2PSi2", "space_group": "P-1", "property": "orbital make-up of the electronic states", "method": {"name": "r²SCAN+rVV10, with Löwdin's projections of the states", "program": "our DFT code", "known_error": "In our tests on 61 crystals, our DFT code and VASP agreed within 0.05 eV on a centre and 1 point on a share nine times in ten, but another choice of orbitals often changes a share by 10 to 60% of itself, and typically moves a centre by 0.1 eV, or by 0.3 for an early metal's d and 0.7 for a metal's p."}, "notes": ["Our DFT code projects the states on free atoms' orbitals, made orthogonal by Löwdin's method, and our own script averages over energy, so counts and shares are approximate.", "A shell's centre is the mean energy of the middle 80% of its filled states, over all its element's atoms, and its marks are the means around their 10% and 90% points. Its count includes its share of the bonds, so a formally empty shell has one too.", "Energies are from the valence-band top, and states are counted down to −12 eV. A shell may have gaps between its marks, so its centre is a mean and needn't be a level. Weight in a distant band can pull a mark far out, and the centre too.", "The shares of the highest filled and the lowest empty state are means over any states that are degenerate with them. Those within 0.3 eV can differ, since a flatter band nearby can outweigh that state.", "The remaining notes are on the crystal's structure and ground state.", "In a crystal of molecules, the gap in r²SCAN+rVV10 was typically 35 to 45% narrower than by G₀W₀ in our tests."], "caution": "Some of these results are doubtful; see the notes after them.", "values": {"filled_shells": {"H 1s": {"electrons_per_atom": 0.8, "centre_eV": -4.92, "lower_mark_eV": -10.9, "upper_mark_eV": -1.7}, "Si 3p": {"electrons_per_atom": 1.9, "centre_eV": -3.13, "lower_mark_eV": -10.8, "upper_mark_eV": -0.2}, "C 2p": {"electrons_per_atom": 3.7, "centre_eV": -2.51, "lower_mark_eV": -4.6, "upper_mark_eV": -0.3}, "P 3p": {"electrons_per_atom": 1.4, "centre_eV": -4.99, "lower_mark_eV": -8.7, "upper_mark_eV": -2.6}, "O 2p": {"electrons_per_atom": 5.0, "centre_eV": -2.82, "lower_mark_eV": -7.2, "upper_mark_eV": -0.6}, "Cl 3p": {"electrons_per_atom": 5.3, "centre_eV": -1.89, "lower_mark_eV": -5.1, "upper_mark_eV": -0.6}}, "shares_within_0.3_eV_of_the_valence_band_top_percent": {"C 2p": 63, "Si 3p": 16, "H 1s": 8, "O 2p": 5, "Cl 3p": 4, "the rest": 3}, "shares_within_0.3_eV_of_the_conduction_band_bottom_percent": {"P 3p": 22, "Cl 3p": 18, "H 1s": 7, "C 2p": 6, "O 2p": 6, "Si 3p": 4, "the rest": 36}, "shares_of_the_highest_filled_state_percent": {"C 2p": 66, "Si 3p": 16, "H 1s": 7, "Cl 3p": 7, "O 2p": 1, "the rest": 2}, "shares_of_the_lowest_empty_state_percent": {"H 1s": 32, "Cl 3p": 7, "P 3p": 6, "C 2p": 3, "O 2p": 3, "Si 3p": 1, "the rest": 49}}, "structure": {"cell": {"a": 6.546, "b": 8.668, "c": 12.371, "alpha": 76.33, "beta": 75.98, "gamma": 73.67}, "sites": [["H", "2i", -0.0186, 0.0858, 0.3595], ["H", "2i", 0.019, 0.1326, 0.8209], ["H", "2i", 0.0301, 0.7244, 1.0007], ["H", "2i", 0.0685, 0.2237, 0.676], ["H", "2i", 0.1187, 0.0746, 0.0385], ["H", "2i", 0.1337, 0.6705, 0.2261], ["H", "2i", 0.1305, 0.5055, 0.7238], ["H", "2i", 0.1524, 0.8603, 0.8916], ["H", "2i", 0.204, 0.4935, 0.8543], ["H", "2i", 0.2934, 0.44, 0.0371], ["H", "2i", 0.2574, 0.7267, 0.4787], ["H", "2i", 0.2938, 0.6312, 0.7343], ["H", "2i", 0.3864, 0.3887, 0.1664], ["H", "2i", 0.3892, 0.058, 0.8348], ["H", "2i", 0.3765, 0.9547, 0.6003], ["H", "2i", 0.4399, 0.9388, 0.075], ["H", "2i", 0.4637, 0.2462, 0.0743], ["H", "2i", 0.445, 0.6117, 0.3811], ["H", "2i", 0.4132, 0.2459, 0.8559], ["H", "2i", 0.5142, 0.7702, 0.4199], ["Si", "2i", 0.084, 0.2588, 0.1769], ["Si", "2i", 0.2697, 0.8733, 0.2779], ["C", "2i", 0.0001, 0.8232, 0.9284], ["C", "2i", 0.0576, 0.791, 0.2488], ["C", "2i", 0.1404, 0.093, 0.306], ["C", "2i", 0.1569, 0.5772, 0.7784], ["C", "2i", 0.3296, 0.3406, 0.1081], ["C", "2i", 0.3808, 0.7344, 0.4016], ["C", "2i", 0.4974, 0.8786, 0.1536], ["P", "2i", 0.2798, 0.1303, 0.398], ["O", "2i", 0.2367, 0.0407, 0.5168], ["O", "2i", 0.4757, 0.8974, 0.6585], ["Cl", "2i", 0.1873, 0.3741, 0.4082]], "relaxed_in": "r²SCAN+rVV10", "starting_structure": "a measured one from the Crystallography Open Database"}, "ground_state": {"method": "r²SCAN+rVV10", "program": "our DFT code", "energy_above_hull_meV_per_atom": 116, "magnetic_order": "none"}, "notes_on_the_results": {"notes": ["What a shell has below the lowest energy that is counted, as in the 2s bands of N, O and F, is left out, so its count can be short. That limit may run through a band here, so the marks and centres of H 1s and Si 3p may depend on it.", "The rest of the states lies in shells that aren't named, such as most elements' outer s, or in no orbital, as between the atoms. At the lowest empty state it is so large that the named shells are a poor description.", "The remaining notes are on the crystal's structure and ground state.", "Its volume ends 6% smaller than in the measured structure from which it began. The calculation leaves out thermal and zero-point expansion."]}, "run_times": {"this_property": ["Our DFT code, r²SCAN+rVV10 single point with density of states (66 atoms, 36 k-points, 315-point k-mesh for the density of states): 2.2 min on 16 vCPUs (AMD EPYC)."]}}